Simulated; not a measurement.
{"formula": "Al2O3", "space_group": "R-3c", "property": "point defect", "of": {"defect": "O vacancy"}, "method": {"name": "HSE06 supercell at one k-point, with the atoms relaxed from where r²SCAN left them after a search in PBEsol, and corrected for its size, with r²SCAN's changes of energy in a larger supercell of 190 atoms", "program": "VASP 6.6.1, with our DFT code for the band gap and the permittivities, and pydefect 0.10.1 for the correction", "known_error": "Seven anion vacancies' levels were 0.5 eV from measured ones on average; those tests had no larger supercell and no relaxation in the hybrid."}, "notes": ["Charges from +2 to −4 were calculated, in a supercell of 80 atoms whose images lie 9.5 Å apart. There, at one mean-value k-point, away from Γ, VASP relaxed 16 defect structures with PBEsol, and then, with r²SCAN, the best at each charge that the defect held. A relaxation stops, often at its first step in the second functional, once it is predicted to gain under 4 meV more in the first or 8 meV in the second, and that gain is counted. One that runs out of steps may have up to 50 meV left. The size correction (after Kumagai and Oba) uses a static permittivity of 9.3 to 11.3 by axis.", "Only the nearest neighbours are listed, so longer bonds may be left out.", "The remaining notes are on the crystal's structure and ground state.", "The gap in r²SCAN is typically 20 to 30% too narrow, by our tests."], "caution": "Some of these results are doubtful; see the notes after them.", "values": {"host_band_gap_eV": 8.09, "stable_charges": [2, 1, 0, -2], "further_charges_may_be_stable": true, "transition_levels": [{"charges": "+2/+1", "above_valence_band_eV": 3.47, "below_conduction_band_eV": 4.63}, {"charges": "+1/0", "above_valence_band_eV": 4.06, "below_conduction_band_eV": 4.03}, {"charges": "0/-2", "above_valence_band_eV": 7.91, "below_conduction_band_eV": 0.18}], "capture_of_a_carrier": {"charge_before": 0, "captures": "hole", "zero_phonon_line_eV": 4.06, "relaxation_energy_eV": 1.61, "mean_phonon_energy_meV": 72, "huang_rhys_factor": 22.3, "classical_barrier_to_nonradiative_capture_eV": 0.93, "emission_peak_if_radiative_eV": 2.45, "emission_width_at_300_K_eV": 0.86}}, "structure": {"cell": {"a": 4.759, "c": 12.995}, "sites": [["Al", "12c", 0, 0, 0.1481], ["O", "18e", 0.3064, 0, 0.25]], "relaxed_in": "r²SCAN", "starting_structure": "a measured one from the Crystallography Open Database"}, "ground_state": {"method": "r²SCAN", "program": "our DFT code", "energy_above_hull_meV_per_atom": 0, "magnetic_order": "none"}, "notes_on_the_results": {"notes": ["VASP then relaxed the perfect cell and seven of the defect's structures in HSE06, on the same lattice. The perfect cell's atoms hardly moved. The valence-band top is the perfect cell's highest level, moved by r²SCAN's step from its k-point to the true top, and the gap of 8.1 eV is HSE06's by our DFT code.", "With r²SCAN, VASP also relaxed the states that are stable or nearly so in a larger supercell, of 190 atoms whose images lie 12.7 Å apart, and corrected them likewise. That changed their energies by −0.04 eV at +2, −0.02 eV at +1, −0.02 eV at 0, −0.01 eV at −1 and −0.06 eV at −2. HSE06 wasn't run in that cell, and its energies at those charges are given the same changes.", "As the Fermi level rises through the gap, the defect's charge goes from +2 to +1, then 0, then −2. (+2/+1) lies 3.47 eV above the valence-band top and 4.63 eV below the conduction-band bottom. (+1/0) lies 4.06 eV above the valence-band top and 4.03 eV below the conduction-band bottom. (0/−2) lies 7.91 eV above the valence-band top and 0.18 eV below the conduction-band bottom. It takes more than one electron at once, but there the charge −1 lies 0.01 eV higher, so near that a negative U isn't shown.", "Counting from the valence-band top, the study from r²SCAN's energies, in the same gap, has (+2/+1) at 3.48 eV; (+1/0) at 4.18 eV; (0/−1) at 8.01 eV.", "At a charge of +2, its 4 nearest Al (at first 1.86 to 1.97 Å away) move about 0.25 Å outwards. At a charge of +1, with one unpaired electron and 66% of the atoms' spin on two Al and six O, its 4 nearest Al (at first 1.86 to 1.97 Å away) move about 0.1 Å outwards. At a charge of 0, its 4 nearest Al (at first 1.86 to 1.97 Å away) move about 0.05 Å inwards. At a charge of −2, its 4 nearest Al (at first 1.86 to 1.97 Å away) move by up to 0.7 Å inwards.", "At a charge of −4 it can rearrange, but the best such structure that was found misses being stable by 0.36 eV where it comes nearest: one Al atom nearby moves 1.1 Å towards the site, and then has 2 O at 2.01 to 2.21 Å and 1 Al at 2.36 Å, while one other Al atom moves 0.6 Å towards the site.", "The defect's own relaxation in HSE06 gained 0.00 eV at +2, 0.01 eV at +1, 0.00 eV at 0, 0.01 eV at −1, 0.01 eV at −2, 0.01 eV at −3 and 0.02 eV at −4.", "At a charge of 0 the defect can capture a hole from the valence-band top, which frees 4.06 eV. The atoms then move, by 1.9 amu^½ Å in mass-weighted distance, and give 1.61 eV to phonons, so the emission peaks at 2.45 eV. Of that relaxation, 0.51 eV is the correction for the cell's size, mostly for the ions' polarisation beyond it. The motion and its forces are only those within the cell. By the forces that set off that motion, the phonons' mean energy is 72 meV, and so the Huang–Rhys factor is 22. That makes the band 0.80 eV wide at half its height in the cold, and 0.86 eV at 300 K. The two states' parabolas cross 0.93 eV up, which is the classical barrier to capture without light. Any error in HSE06's gap passes into these energies. Stiff modes rule the phonons' mean energy, so the Huang–Rhys factor is a lower bound. In our one test, HSE06 put the emission of C in GaN 0.6 eV too low.", "That near the conduction-band bottom, and at so high a charge, (0/−2) may not lie in the gap at all, given the error of the correction for the cell's size.", "HSE06 often makes so wide a gap too narrow, by a few tenths of an eV or, in the widest, by over 2 eV, so levels may lie further from one edge or both than is given, and one just inside the true gap may be missed."]}, "run_times": {"this_property": ["Our DFT code, r²SCAN single point (10 atoms, 100 k-points): 6 s on 4 vCPUs (Intel Xeon).", "Our DFT code, HSE06 single point with band energies (10 atoms, 4×4×4 k-mesh, bands at 1 k-point): 9 s on 16 vCPUs (AMD EPYC).", "Our DFT code, r²SCAN single point with band energies (10 atoms, 6×6×6 k-mesh, bands at 4 k-points): 5 s on 4 vCPUs (Intel Xeon).", "Our DFT code, r²SCAN DFPT Γ-point phonons, permittivity and Born charges with their ground state (10 atoms, 100 k-points, 100-point k-mesh for the density and further k-points of its own for the field's response): 9 s on 16 vCPUs (AMD EPYC).", "pydefect, finite-size charge corrections, 32 runs: 2 to 3 s each on 4 vCPUs, summing to 79 s.", "Its runs, timed or not, include those on the perfect crystal, and the semilocal search for the defect's structures."]}}